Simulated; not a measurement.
{"formula": "Ti9In3C2", "space_group": "P-3m1", "property": "relaxed structure and formation energy", "method": {"name": "r²SCAN", "program": "dft", "known_error": "On alloys and other crystals with few anions or none in our tests, it missed measured formation enthalpies by 0.05 eV per atom and volumes by 1.5% on average. Its competing phases and elements may have used any of our builds. Put on one zero, their energies agreed within 0.13 meV per atom in nine of ten, but about one magnetic run in fifty ended in another state."}, "notes": ["A learned potential took the relaxation's first steps, and DFT finished it. No distortion of lower symmetry was looked for, except any that an order of spins or orbitals brings, so the crystal may be unstable against one.", "The hull is built from a list of measured and predicted phases of these elements, in the same method. Most of those were relaxed by a learned potential and then loosely by DFT, which in a few left the potential's cell as it was.", "In our tests the cohesive energies of 22 transition metals missed by 0.4 eV per atom on average, and a compound carries its elements' errors in proportion.", "The states at the Fermi level are averaged over about 0.1 eV.", "A label such as Ti1 counts that element's sites, in the structure's order.", "The formation energy is relative to ω-Ti (lower in r²SCAN than its usual form), tetragonal In and graphite.", "Our list of phases has no other structure of this formula, so none was compared.", "r²SCAN can give a metal moments that are too large, or that the real one lacks, and can choose the wrong order."], "caution": "Some of these results are doubtful; see the notes after them.", "structure": {"cell": {"a": 5.967, "c": 7.31}, "sites": [["Ti", "3e", 0.5, 0, 0], ["Ti", "6i", 0.1646, 0.8354, 0.3353], ["In", "1a", 0, 0, 0], ["In", "2d", "1/3", "2/3", 0.666], ["C", "2d", "1/3", "2/3", 0.1694]], "relaxed_in": "r²SCAN", "before_relaxation": {"source": "a guess, made by putting other elements into another crystal's structure, and relaxing or resizing it with learned potentials", "space_group": "P-3m1", "cell": {"a": 5.947, "c": 7.295}, "sites": [["Ti", "3e", 0.5, 0, 0], ["Ti", "6i", 0.1677, 0.8323, 0.3344], ["In", "1a", 0, 0, 0], ["In", "2d", "1/3", "2/3", 0.6657], ["C", "2d", "1/3", "2/3", 0.1665]]}}, "values": {"formation_energy_eV_per_atom": -0.498, "energy_above_hull_meV_per_atom": 19, "cohesive_energy_eV_per_atom": 5.11, "band_gap_eV": 0.0, "states_at_fermi_level_per_eV_per_atom": 0.69, "unenhanced_sommerfeld_coefficient_mJ_per_K2_per_mol_of_atoms": 1.63, "density_g_per_cm3": 5.89, "volume_Å3_per_atom": 16.1, "magnetic_order": "ferromagnetic", "kind_of_order_is_decided_in_this_method": false, "net_moment_μB_per_formula_unit": 6.42, "dimensions_of_bonding": 3, "is_polar": false, "nearest_neighbours_Å": {"Ti–C": 2.12, "Ti–In": 2.98}, "neighbours": {"Ti1": "2 C at 2.12 Å (180° apart), 8 Ti (4 at 2.98 and 4 at 3.00 Å) and 4 In (2 at 2.98 and 2 at 2.99 Å)", "Ti2": "1 C at 2.12 Å, 8 Ti (4 at 2.95, 2 at 3.00 and 2 at 3.02 Å) and 4 In at 2.98 Å", "In1": "12 Ti at 2.98 Å [cuboctahedron]", "In2": "12 Ti (9 at 2.98 and 3 at 2.99 Å) [cuboctahedron]", "C": "6 Ti at 2.12 Å [CTi₆ octahedron]"}, "lowest_mixture_of_other_formulas": [{"formula": "Ti3InC", "space_group": "Pm-3m", "share_of_atoms": 0.714, "formation_energy_eV_per_atom": -0.645, "structure_is_from": "the Materials Project"}, {"formula": "Ti3In", "space_group": "I4/mmm", "share_of_atoms": 0.286, "formation_energy_eV_per_atom": -0.197, "structure_is_from": "the Materials Project"}], "energy_above_that_mixture_meV_per_atom": 19}, "notes_on_the_results": {"notes": ["The relaxed crystal is itself among the listed phases, one built by analogy with a form of La₉In₃C₂.", "The magnetic order is undecided, since the lowest states are too close to rank with confidence."]}, "run_times": {"relaxation_and_ground_state": ["The learned potential PET-MAD, first guess at the structure, which DFT may not use (14 atoms): 13 s on 4 vCPUs (Intel Xeon).", "r²SCAN single point, 4 runs (14 atoms): from 12 s (144 k-points, light settings) to 28 s (144 k-points, spin-polarised, light settings) on 4 vCPUs (AMD EPYC), summing to 82 s.", "r²SCAN single point, 13 runs (spin-polarised): from 9 s (14 atoms, 144 k-points, light settings) to 2.4 min (28 atoms, 288 k-points) on 16 vCPUs (AMD EPYC), summing to 7.7 min.", "r²SCAN relaxation, 3 runs (spin-polarised): from 32 s (14 atoms, 240 k-points, 5 steps) to 4.6 min (28 atoms, 108 k-points, 10 steps) on 16 vCPUs (AMD EPYC), summing to 7.2 min.", "r²SCAN single point with band energies (14 atoms, 576 k-points, bands at 117 k-points, spin-polarised): 38 s on 16 vCPUs (AMD EPYC).", "Together these used 4.3 vCPU-hours."]}}